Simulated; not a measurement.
{"formula": "Sc6Ni7Al16", "space_group": "Fm-3m", "property": "magnetic moments under pressure", "method": {"name": "r²SCAN, from cells of slightly less and more volume with the shape and atoms relaxed, at 0 K", "program": "dft", "known_error": "In our tests of r²SCAN on three strongly magnetic metals, the net moment's fall with pressure was within 12% of the measured one in two of them, but three times too small in YFe₂, and in 29 crystals whose d ln m/d ln V was 1 or more, another meta-GGA found no magnetic order in half, and typically differed by a factor of two in the rest."}, "caution": "Some of these results are doubtful; see the notes after them.", "structure": {"cell": {"a": 12.036}, "sites": [["Sc", "24e", 0.3034, 0, 0], ["Ni", "4a", 0, 0, 0], ["Ni", "24d", 0, 0.25, 0.25], ["Al", "32f", 0.1191, 0.1191, 0.1191], ["Al", "32f", 0.3328, 0.3328, 0.3328]], "relaxed_in": "r²SCAN", "starting_structure": "a calculated one from the Materials Project"}, "values": {"log_moment_slope_with_log_volume": null, "hydrostatic_bulk_modulus_GPa": 123}, "ground_state": {"method": "r²SCAN", "program": "dft", "energy_above_hull_meV_per_atom": 12, "magnetic_order": "ferromagnetic", "kind_of_order_is_decided_in_this_method": false}, "notes_on_the_results": {"notes": ["With 2% less and more volume (steps of 0.02 in ln V), and the shape and atoms relaxed, in the same magnetic order, the pressure changes by +2.56 and −2.36 GPa, which is a bulk modulus of 123 GPa.", "The integral of the spin density's size, which is 0.08 μB per atom, changes by −2.96% when squeezed and by +1.60% when stretched. Those make no single slope, as where the spin state changes. The squeezed side alone gives a d ln m/d ln V of 1.48 and the stretched side 0.80, and neither counts as a result.", "The remaining notes are on the crystal's structure and ground state.", "The magnetic order is undecided, since the lowest states are too close to rank with confidence. DFT often gives a metal weak moments that the real one lacks, so this one's may not be real."]}, "run_times": {"this_property": ["r²SCAN relaxation in a fixed cell, 3 runs (29 atoms, 6×6×6 k-mesh, spin-polarised, 3 steps): 34 to 38 s each on 16 vCPUs (AMD EPYC), summing to 1.8 min."]}}